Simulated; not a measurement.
{"formula": "KY(TeO3)2", "space_group": "Pnma", "property": "relaxed structure and ground state", "method": {"name": "rev-vdW-DF2", "program": "VASP 6.6.1", "in_general": "The crystal is relaxed with density functional theory in VASP, a plane-wave PAW code, using rev-vdW-DF2, a nonlocal van der Waals functional, with spin. DFT starts from a learned potential's guess (PET-MAD or PET-OMat) where that lies near the starting structure, and from the starting structure too where the guess goes far. A few collinear magnetic orders are tried wherever a moment survives, and the relaxation keeps the starting symmetry unless such an order lowers it. All this is at 0 K, for perfectly ordered crystals, without zero-point energy, spin–orbit coupling or a Hubbard U. VASP gives the energies, forces and stresses, and our own optimiser moves the atoms and the cell, with the stress corrected for the finite cutoff."}, "structure": {"cell": {"a": 13.449, "b": 6.055, "c": 8.473}, "sites": [["K", "4c", 0.1321, 0.25, 0.0095], ["Y", "4c", 0.4125, 0.25, 0.7845], ["Te", "4c", 0.1941, 0.25, 0.5031], ["Te", "4c", 0.4155, 0.25, 0.2236], ["O", "4c", 0.3326, 0.25, 0.5472], ["O", "4c", 0.4818, 0.25, 0.0254], ["O", "8d", 0.0147, 0.5107, 0.8123], ["O", "8d", 0.1995, 0.0103, 0.3609]], "relaxed_in": "rev-vdW-DF2", "starting_structure": "a measured one from the Crystallography Open Database", "before_relaxation": {"space_group": "Pnma", "cell": {"a": 13.563, "b": 5.991, "c": 8.56}, "sites": [["K", "4c", 0.1296, 0.25, 0.0043], ["Y", "4c", 0.409, 0.25, 0.7878], ["Te", "4c", 0.197, 0.25, 0.5042], ["Te", "4c", 0.4202, 0.25, 0.2213], ["O", "4c", 0.3311, 0.25, 0.5528], ["O", "4c", 0.4783, 0.25, 0.0248], ["O", "8d", 0.0104, 0.5127, 0.8066], ["O", "8d", 0.2007, 0.0116, 0.3676]]}}, "values": {"volume_Å3_per_atom": 17.25, "density_g_per_cm3": 4.61, "formation_energy_eV_per_atom": -2.004, "band_gap_eV": 2.89, "least_direct_gap_eV": 2.89, "magnetic_order": "none"}, "measured": ["Measured at 298 K: a = 13.563 Å, b = 5.991 Å and c = 8.560 Å (Kim et al., Inorganic Chemistry, 2014; COD 4341954). The relaxed volume is 0.8% smaller. In the measured cell, the relaxed fractional coordinates put every atom within 0.08 Å of its measured place."], "notes_on_the_results": {"notes": ["Relaxed KY(TeO₃)₂: space group Pnma, 40 atoms in the primitive cell, 17.25 Å³ per atom, 4.61 g/cm³", "Neighbours: K has 10 O at 2.79 to 3.43 Å [1 more O at 4.06 Å]. Y has 6 O at 2.24 to 2.28 Å [YO₆ octahedron, angles 87 to 94°]. Te1 and Te2 have 3 O at 1.88 to 1.90 Å [TeO₃ trigonal pyramid]. O1 and O3 have 1 Te at 1.88 to 1.90 Å, 1 Y at 2.25 to 2.28 Å and 2 K at 2.79 to 3.08 Å. O2 has 1 Te at 1.90 Å and 1 Y at 2.24 Å. O4 has 1 Te at 1.89 Å, 1 Y at 2.27 Å and 2 K at 3.03 and 3.43 Å. The shortest K–Te distance is 3.69 Å and K–Y 3.86 Å.", "Formation energy: −2.004 eV per atom, from bcc K (space group Im-3m), hcp Y (space group P6_3/mmc), trigonal Te (space group P3_121) and O₂ molecules.", "Magnetism: no moments survive from a start with parallel spins.", "Band gap (rev-vdW-DF2): 2.89 eV, direct, at Γ."]}, "run_times": {"this_calculation": ["The learned potential PET-MAD, first guess at the structure, which DFT may not use (40 atoms): 13 s on 4 vCPUs (AMD EPYC).", "VASP, rev-vdW-DF2 single point, 2 runs (40 atoms): 4.6 min (8 k-points, spin-polarised, light settings) and 6.2 min (36 k-points) on 32 vCPUs (AMD EPYC).", "The learned potential PET-OMat, finite-difference Hessian to precondition DFT's relaxation (40 atoms): 12 s on 4 vCPUs (Intel Xeon).", "VASP, rev-vdW-DF2 relaxation (40 atoms, 8 k-points, 9 steps): 25 min on 32 vCPUs (AMD EPYC).", "VASP, rev-vdW-DF2 single point with band energies (40 atoms, 18 k-points, bands at 87 k-points): 23 min on 32 vCPUs (AMD EPYC).", "Together these used 32 vCPU-hours."]}}